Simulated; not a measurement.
{"formula": "Sc3WB7", "space_group": "Cmcm", "property": "plasma frequency and Fermi velocity", "method": {"name": "r²SCAN", "program": "The DFT code and BoltzTraP2 26.3.1", "known_error": "In our tests on 28 metals, its plasma frequencies missed the measured ones by 13% in the median and were mostly too high, most of all in the magnets Fe and FeSn, at 1.7 and 2.6 times the measured."}, "notes": ["BoltzTraP2 interpolated the bands from 2889 irreducible k-points. The sums over the Fermi surface are at 300 K, without spin–orbit coupling. The plasma frequency is Drude's, unscreened. All electrons are taken to have one mean free path λ, which isn't calculated. Correlations that make electrons heavier are left out."], "values": {"plasma_frequency_eV": 1.72, "rms_fermi_velocity_1e5_m_per_s": 3.25, "resistivity_times_mean_free_path_1e-16_ohm_m2": 58.6, "lowest_plasma_frequency_eV": 1.47, "highest_plasma_frequency_eV": 2.09, "resistivity_times_mean_free_path_along_best_axis_1e-16_ohm_m2": 41.9, "resistivity_times_mean_free_path_along_worst_axis_1e-16_ohm_m2": 75.8}, "structure": {"cell": {"a": 3.309, "b": 15.102, "c": 9.167}, "sites": [["Sc", "4c", 0, 0.2457, 0.25], ["Sc", "8f", 0, 0.1077, 0.5566], ["W", "4c", 0, 0.051, 0.25], ["B", "4c", 0, 0.4438, 0.25], ["B", "8f", 0, 0.2714, 0.5329], ["B", "8f", 0, 0.3638, 0.6467], ["B", "8f", 0, 0.484, 0.59]], "relaxed_in": "r²SCAN", "starting_structure": "a calculated one from the Alexandria database"}, "ground_state": {"method": "r²SCAN", "program": "dft", "energy_above_hull_meV_per_atom": 62, "magnetic_order": "none"}, "notes_on_the_results": {"notes": ["The plasma frequency is 2.09 eV along a, 1.55 along b and 1.47 along c, with a root mean square of 1.72. On their own k-mesh, these sums have 0.11 states per eV and atom at the Fermi level.", "The resistivity times λ is 41.9 × 10⁻¹⁶ Ω m² along a, 70.8 along b and 75.8 along c, with a harmonic mean of 58.6."]}, "run_times": {"this_property": ["r²SCAN single point with band energies, 10 runs (22 atoms, 240 k-points): from 11 s (bands at 320 k-points) to 2.0 min (bands at 1,444 k-points) on 16 vCPUs, summing to 7.1 min.", "BoltzTraP2, band interpolation and Boltzmann transport, 5 runs (22 atoms): from 2 s (5 bands, 165 irreducible k-points) to 49 s (6 bands, 2,889 irreducible k-points) on 4 vCPUs (AMD EPYC), summing to 64 s.", "Together these used 2.0 vCPU-hours."]}}